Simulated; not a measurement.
{"formula": "InGeTe3", "space_group": "P-31m", "property": "electronic permittivity and Born charges", "method": {"name": "HSE06 perturbation theory, with the ions held, on the structure from r²SCAN+rVV10", "program": "dft", "known_error": "In our tests of HSE06 on 19 crystals without moments, the electronic permittivity was typically 2% from the measured one, and at worst 35% too low."}, "notes": ["The structure's stability wasn't tested in HSE06.", "The values leave out spin–orbit coupling.", "The remaining notes are on the crystal's structure and ground state.", "Without spin–orbit coupling, a narrow gap in r²SCAN+rVV10 of a compound of Sb, Te, Hg or Tl can be too wide as well as too narrow.", "With spin–orbit coupling a gap in r²SCAN+rVV10 is usually too narrow, so it needn't be nearer the real one than the gap without."], "caution": "Some of these results are doubtful; see the notes after them.", "structure": {"cell": {"a": 7.145, "c": 7.215}, "sites": [["In", "2c", "1/3", "2/3", 0], ["Ge", "2e", 0, 0, 0.1667], ["Te", "6k", 0.3468, 0, 0.2639]], "relaxed_in": "r²SCAN+rVV10", "starting_structure": "a calculated one, made by putting other elements into a structure from the Materials Project or the Crystallography Open Database and relaxing it with the learned potential PET-OMat"}, "values": {"electronic_permittivity": null, "refractive_index": null, "principal_refractive_indices": null, "birefringence": null, "reflectance_below_the_gap": null, "electronic_polarisability_Å3_per_formula_unit": null, "electronic_permittivity_tensor": null, "born_charges_e": null}, "ground_state": {"method": "r²SCAN+rVV10", "program": "dft", "energy_above_hull_meV_per_atom": 0, "magnetic_order": "none"}, "notes_on_the_results": {"notes": ["The numbers that follow are only as calculated, and are too unsure to count as results. The response to a field didn't converge with the k-points of our usual mesh, and no finer one was run.", "Electronic permittivity ε∞, with the ions held: 11.06 in the plane of a and b and 7.74 along c, with a mean of 9.95. Well below the gap and above the vibrations, the mean gives a refractive index of 3.155, and the birefringence is 0.545, with the lower index for a field along c.", "Born charges in e, as means over directions: In +3.83 (principal values +2.25, +4.62 and +4.62), Ge +1.57 (principal values +0.41, +2.16 and +2.16), Te −1.80 (principal values −2.42, −2.16 and −0.82).", "Where the gap without exact exchange is narrow or closed, as it is here, HSE06's electronic permittivity can be far off."]}, "run_times": {"this_property": ["HSE06 single point (10 atoms, 3×3×3 k-mesh): 31 s on 16 vCPUs (AMD EPYC).", "HSE06 DFPT permittivity and Born charges with their ground state (10 atoms, 3×3×3 k-mesh): 7.4 min on 16 vCPUs (Intel Xeon).", "Together these used 2.1 vCPU-hours."]}}